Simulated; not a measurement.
{"formula": "Sr5Si2N6", "space_group": "C2/m", "property": "spin–orbit splittings at the band edges", "method": {"name": "r²SCAN with spin–orbit coupling", "program": "dft", "known_error": "In our tests on 11 semiconductors with no atom heavier than tellurium, r²SCAN's split-off energies were typically 5% under the measured ones (in Carrier and Wei, arXiv:cond-mat/0403409), while its gaps are usually too narrow, and its spin splittings have had only one test against measurement (Sakano et al., arXiv:1205.3005)."}, "notes": ["The bands, and so the gap, were made self-consistent with spin–orbit coupling, with no atom moved.", "The crystal has an inversion, which with time reversal keeps every level twofold, so no band's spins are split.", "Coordinates of k are in the reciprocal axes of the conventional cell.", "The remaining notes are on the crystal's structure and ground state.", "The gap in r²SCAN is typically 20 to 30% too narrow, by our tests."], "structure": {"cell": {"a": 6.623, "b": 10.349, "c": 12.771, "beta": 100.88}, "sites": [["Sr", "4g", 0, 0.1879, 0], ["Sr", "4h", 0, 0.2352, 0.5], ["Sr", "4i", 0.0945, 0, 0.7029], ["Sr", "8j", 0.0589, 0.3274, 0.7639], ["Si", "4i", 0.3334, 0, 0.4306], ["Si", "4i", 0.3533, 0, 0.9263], ["N", "4i", 0.3671, 0, 0.0677], ["N", "4i", 0.3932, 0, 0.5767], ["N", "8j", 0.2103, 0.1394, 0.3736], ["N", "8j", 0.247, 0.1417, 0.8648]], "relaxed_in": "r²SCAN", "starting_structure": "a guess, made by putting other elements into another crystal's structure, and relaxing or resizing it with learned potentials"}, "values": {"r²SCAN_gap_without_the_coupling_eV": 2.35, "r²SCAN_gap_with_the_coupling_eV": 2.35, "valence_top_at": "near k = (0.17, 1, 0.13)", "conduction_bottom_at": "Γ", "valence_spin_splitting_meV": 0, "valence_spin_splitting_coefficient_α_eV_Å": 0, "conduction_spin_splitting_meV": 0, "conduction_spin_splitting_coefficient_α_eV_Å": 0}, "ground_state": {"method": "r²SCAN", "program": "dft", "energy_above_hull_meV_per_atom": 21, "magnetic_order": "none"}, "notes_on_the_results": {"notes": ["Without the coupling, neither edge is a threefold level that lies clear of the other bands, so no split-off energy is given.", "The remaining notes are on the crystal's structure and ground state.", "The crystal lies 21 meV per atom above another structure of this formula, one from the Materials Project in space group C2/c."]}, "run_times": {"this_property": ["r²SCAN+SOC single point with band energies (26 atoms, 32 k-points, with a search for the band edges over many further k-points): 28 s on 16 vCPUs (AMD EPYC)."]}}